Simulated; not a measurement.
{"formula": "MgHg2Te3", "space_group": "Cmc2_1", "property": "electric field gradients and quadrupole couplings", "method": {"name": "r²SCAN+rVV10", "program": "dft", "known_error": "These runs use's own PAW data, which differ from the ground state's."}, "notes": ["The gradients are for atoms at rest. Vzz is the tensor's principal value of largest size. A coupling is the size of eQVzz/h, for the isotope's tabulated quadrupole moment Q (Stone, IAEA, INDC(NDS)-0833, 2021). A site's number counts its element's sites in the structure's order.", "Spin–orbit coupling is left out, which can move the gradients at and beside Hg and Te. In our tests it moved some heavy elements' by next to nothing, and Bi's in Bi₂Se₃ by over half.", "We haven't compared a gradient at Hg with measurement, so the known error doesn't cover it.", "The remaining notes are on the crystal's structure and ground state.", "Without spin–orbit coupling, a narrow gap in r²SCAN+rVV10 of a compound of Sb, Te, Hg or Tl can be too wide as well as too narrow.", "With spin–orbit coupling a gap in r²SCAN+rVV10 is usually too narrow, so it needn't be nearer the real one than the gap without."], "caution": "Some of these results are doubtful; see the notes after them.", "values": {"sites": {"Mg": {"Vzz_1e21_V_per_m2": -0.085, "asymmetry": 0.71, "isotope": "25Mg", "quadrupole_coupling_size_MHz": 0.41, "highest_NQR_line_MHz": 0.114}, "Hg": {"Vzz_1e21_V_per_m2": -1.12, "asymmetry": 0.52, "Vzz_axis": "at 13° to its shortest bond (to Te)", "isotope": "201Hg", "quadrupole_coupling_size_MHz": 10.5, "highest_NQR_line_MHz": 5.46}, "Te1": {"Vzz_1e21_V_per_m2": -17.1, "asymmetry": 0.86}, "Te2": {"Vzz_1e21_V_per_m2": -18.0, "asymmetry": 0.11}}}, "structure": {"cell": {"a": 13.738, "b": 7.936, "c": 7.547}, "sites": [["Mg", "4a", 0, 0.1654, 0], ["Hg", "8b", 0.167, 0.3314, 0.4991], ["Te", "4a", 0, 0.1616, 0.3684], ["Te", "8b", 0.1642, 0.3326, 0.8743]], "relaxed_in": "r²SCAN+rVV10", "starting_structure": "a calculated one from the Open Quantum Materials Database"}, "ground_state": {"method": "r²SCAN+rVV10", "program": "dft", "energy_above_hull_meV_per_atom": 18, "magnetic_order": "none"}, "notes_on_the_results": {"notes": ["Where the asymmetry is near 1, Vzz's sign and axis say little."]}, "run_times": {"this_property": ["r²SCAN+rVV10 single point with electric field gradients (12 atoms, 90 k-points): 68 s on 4 vCPUs (Intel Xeon)."]}}